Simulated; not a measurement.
{"formula": "In2BiSb", "space_group": "P-4m2", "property": "band gap", "method": {"name": "HSE06, without phonons or spin–orbit coupling, but for the values that name the coupling", "program": "dft", "known_error": "In our tests HSE06 closed several narrow gaps, of up to 0.3 eV, and an optical one of 0.75 eV. A zero can also be false where the real crystal has a lower symmetry."}, "caution": "The crystal's structure or ground state is in some doubt; see the notes after the results.", "structure": {"cell": {"a": 4.675, "c": 6.628}, "sites": [["In", "2g", 0, 0.5, 0.2566], ["Bi", "1a", 0, 0, 0], ["Sb", "1c", 0.5, 0.5, 0.5]], "relaxed_in": "r²SCAN+rVV10", "starting_structure": "a calculated one from the Alexandria database"}, "values": {"band_gap_eV": 0.0, "band_gap_with_spin_orbit_eV": 0.0}, "ground_state": {"method": "r²SCAN+rVV10", "program": "dft", "energy_above_hull_meV_per_atom": 4, "band_gap_eV": 0.0, "band_gap_with_spin_orbit_eV": 0.0, "magnetic_order": "none"}, "notes_on_the_results": {"notes": ["The bands touch, cross or nearly do, so any gap is under 0.05 eV.", "The band edges aren't followed once the gap has closed, so how far the bands overlap or have crossed is unknown.", "When HSE06 is made self-consistent with spin–orbit coupling, any gap is still under 0.05 eV.", "The remaining notes are on the crystal's structure and ground state.", "The ground state's bands, in r²SCAN+rVV10, touch or overlap only slightly, and that functional can close a real gap."]}, "run_times": {"this_property": ["HSE06 single point (4 atoms, 108 k-points): 20 s on 16 vCPUs (AMD EPYC).", "HSE06+SOC single point (4 atoms, 108 k-points): 1.8 min on 16 vCPUs (AMD EPYC).", "Together these used 33 vCPU-minutes."]}}